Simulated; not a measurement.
{"formula": "YAcCu2Ge2", "space_group": "P-3m1", "property": "optical response and colour of a metal", "method": {"name": "r²SCAN", "program": "dft", "known_error": "In our tests on 21 metals, its reflectance near 633 nm missed the measured one by 4 percentage points in the median, but by 19 to 28 in copper, TiN and AuAl₂, and in an earlier test by 38 in VN."}, "notes": ["The spectrum is that of independent particles, without local fields or spin–orbit coupling. The free electrons' damping isn't calculated, but taken as 0.1 eV. The transitions between bands are smeared by 0.1 eV, and their lifetimes, which would smooth peaks and dips, are left out.", "A reflectance is a flat surface's at normal incidence, and the colour is that of its mirror reflection in daylight. They and ε are means over polarisations. The film is free-standing and has that mean ε, and the sunlight is AM1.5G. The sphere is far smaller than the wavelength, and a value for a range is a mean over photon energy. The dip is the lowest clear local minimum from 390 to 750 nm, and its place is only rough.", "r²SCAN puts the filled d bands of Cu too high, so any transitions from them begin too low, in a true metal by some tenths of an eV.", "The lowest plasmon is taken as the first energy at which ε₁ rises through zero with an ε₂ under 2, or under 5 if that zero is sharp. The strongest peak of energy loss can lie far higher. Over 8 eV ε₁ often grazes zero, so the plasmon can be many eV wide, and another zero could have counted. Its energy hasn't been tested against measurement."], "structure": {"cell": {"a": 4.284, "c": 8.071}, "sites": [["Y", "1a", 0, 0, 0], ["Ac", "1b", 0, 0, 0.5], ["Cu", "2d", "1/3", "2/3", 0.2153], ["Ge", "2d", "1/3", "2/3", 0.7736]], "relaxed_in": "r²SCAN", "starting_structure": "a calculated one from the Alexandria database"}, "values": {"unscreened_plasma_energy_of_free_electrons_eV": 2.47, "least_unscreened_plasma_energy_over_polarisations_eV": 1.68, "polarisation_of_plasmon_and_onset": "across c", "lowest_plasmon_eV": 13.53, "interband_onset_eV": null, "reflectance_percent": {"450 nm": 38, "550 nm": 46, "633 nm": 54, "650 nm": 54}, "permittivity_at_633_nm": {"ε1": -1.1, "ε2": 19}, "dip_in_reflectance": {"wavelength_nm": 410, "reflectance_percent": 36}, "interband_ε2": {"0.5 eV": 17, "0.75 eV": 18, "1 eV": 27, "1.25 eV": 27, "1.5 eV": 22, "2 eV": 18, "3 eV": 9.4, "5 eV": 9.8}, "plasmonic_quality_−ε1/ε2_at_633_nm": 0.06, "colour_CIELAB": {"L*": 74, "a*": 3, "b*": 10, "C*": 11}, "sunlight_absorbed_by_an_opaque_piece_percent": 51, "daylight_through_a_10_nm_film_percent": 33, "width_of_hyperbolic_range_eV": 0.0, "absorption_of_a_small_sphere_in_water_um2_per_um3": {"400 to 700 nm": 17, "700 to 1350 nm": 4.7}, "mean_interband_ε2_from_800_to_2500_nm": 23}, "ground_state": {"method": "r²SCAN", "program": "dft", "energy_above_hull_meV_per_atom": 0, "magnetic_order": "none"}, "notes_on_the_results": {"notes": ["The free electrons' plasma energy is 2.47 eV (2.8 across c and 1.7 along c). The plasmon is given for light polarised across c, where the crystal conducts best. That polarisation's ε₁ first rises through zero at 0.57 eV, but with an ε₂ of 14 that is too damped to count as a plasmon. The lowest zero that is sharp, or has little loss, is the plasmon at 13.53 eV.", "Up to 8 eV, the mean ε₂ of the transitions between bands has local peaks of 30 at 1.1 eV and 13 at 3.6 eV. For light polarised across c, the ε₂ of the transitions between bands is already over 1 at 0.3 eV, the lowest energy that is looked at, so no onset is given. A clear window, in which it stays under 1 just above the plasmon, is looked for only where the plasmon lies under 5 eV.", "At 633 nm, depending on the polarisation, it reflects 51% across c and 59% along c, a contrast of 8 points.", "The absorption of a small sphere of it in water has no strong, clear peak between 0.5 and 5 eV, but rises to 50 μm² per μm³ by 5 eV. The sphere's plasmon needs ε₁ near −3.5 and a small ε₂.", "From 3.69 eV to 4.28 eV, ε₁ is negative for one polarisation and positive for another, and that is the widest of several such stretches. But to count as hyperbolic it has to be larger in size than ε₂ in both, and no such range is 0.05 eV wide. Within that stretch it comes nearest at 3.92 eV, where ε is 1.8 + 13i across c and −1.0 + 9.6i along c."]}, "run_times": {"this_property": ["r²SCAN single point with independent-particle optics (6 atoms, 576 k-points, 54 empty bands, k·p interpolation between the k-points): 41 min on 4 vCPUs (Intel Xeon)."]}}